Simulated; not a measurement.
{"formula": "BiFeO3", "space_group": "R3c", "property": "relaxed structure and ground state", "method": {"name": "rVV10", "program": "VASP 6.6.1", "in_general": "The crystal is relaxed with density functional theory in VASP, a plane-wave PAW code, using rVV10, a nonlocal van der Waals functional, with spin. DFT starts from a learned potential's guess (PET-MAD or PET-OMat) where that lies near the starting structure, and from the starting structure too where the guess goes far. A few collinear magnetic orders are tried wherever a moment survives, and the relaxation keeps the starting symmetry unless such an order lowers it. All this is at 0 K, for perfectly ordered crystals, without zero-point energy, spin–orbit coupling or a Hubbard U. VASP gives the energies, forces and stresses, and our own optimiser moves the atoms and the cell, with the stress corrected for the finite cutoff.", "caveats": ["Spin–orbit coupling, which is left out, may narrow or close this gap. In our tests on 266 insulators with bismuth, pooled over methods from PBE and r²SCAN to hybrids and G₀W₀, it took 0.45 eV off the gap in the median, and up to 1.7.", "This functional's exchange is a GGA's, which makes a magnetic insulator's gap far too narrow, or closes it. In our test rev-vdW-DF2 gave NiCl₂ 1.0 eV, where HSE06 gave 4.2."]}, "notes": ["This functional's exchange is a GGA's, which makes a magnetic insulator's gap far too narrow, or closes it. In our test rev-vdW-DF2 gave NiCl₂ 1.0 eV, where HSE06 gave 4.2."], "caution": "Some of these results are doubtful; see the notes after them.", "values": {"volume_Å3_per_atom": 12.8, "density_g_per_cm3": 8.12, "formation_energy_eV_per_atom": -1.397, "band_gap_eV": 0.9, "least_direct_gap_eV": 0.9, "magnetic_order": "antiferromagnetic", "net_spin_moment_μB_per_formula_unit": 0.0, "largest_atomic_spin_moment_μB": 3.44}, "structure": {"cell": {"a": 5.641, "c": 13.928}, "sites": [["Bi", "6a", 0, 0, 0], ["Fe", "6a", 0, 0, 0.2274], ["O", "18b", 0.0995, 0.3493, 0.29]], "relaxed_in": "rVV10", "starting_structure": "a measured one from the Crystallography Open Database", "before_relaxation": {"space_group": "R3c", "cell": {"a": 5.579, "c": 13.869}, "sites": [["Bi", "6a", 0, 0, 0], ["Fe", "6a", 0, 0, 0.2202], ["O", "18b", 0.1136, 0.3514, 0.2852]]}}, "measured": ["Measured at 298 K: a = 5.579 Å and c = 13.869 Å (Palewicz et al., Acta Crystallographica B, 2007; COD 2102909). The relaxed volume is 2.7% larger. In the measured cell, the relaxed fractional coordinates put every atom within 0.08 Å of its measured place."], "notes_on_the_results": {"notes": ["Relaxed BiFeO₃: space group R3c, 10 atoms in the primitive cell, 12.80 Å³ per atom, 8.12 g/cm³", "Neighbours: Bi has 6 O (3 at 2.35 and 3 at 2.47 Å). Fe has 6 O (3 at 1.96 and 3 at 2.16 Å) [FeO₆ octahedron, uneven bonds, angles 80 to 102°]. O has 2 Fe at 1.96 and 2.16 Å and 2 Bi at 2.35 and 2.47 Å. The shortest Bi–Fe distance is 3.17 Å, Bi–Bi 4.00 Å and Fe–Fe 4.00 Å.", "Formation energy: −1.397 eV per atom, from rhombohedral Bi (space group R-3m), ferromagnetic bcc Fe (space group Im-3m) and O₂ molecules.", "Magnetism: antiferromagnetic, with no net moment. Spins are opposed in all of the Fe–Fe pairs at 4.00 Å and in none at 5.64 Å. The spins form alternating (001) layers, 2.3 Å apart. The pairs that O bridges at over 140° are Fe–O–Fe at 4.00 Å (151°), all opposed. The moments within atomic spheres, whose radii are about 0.4 of each atom's shortest bond and so grow with it, are Fe ±3.44, O ±0.07 μB.", "This is the lowest state found from 22 collinear starts. On one structure close to the final one, rougher runs with fewer k-points give the states these energies in meV per Fe, by the share of Fe–Fe pairs that are opposed: this order (all at 4.00 Å), −378; 2/3 at 4.00 Å, −269; half at 4.00 Å, −201; 1/3 at 4.00 Å, −149; parallel, 0. With each relaxed and with the full k-points, this state lies 306 meV per Fe below parallel spins. In the list, the states at −149 and 0 are metals.", "The starting symmetry leaves electrons in a partly filled degenerate level, which this order's lower symmetry splits. Parallel spins weren't found with it split alike, so the difference between the two isn't a coupling of spins alone, and isn't counted as one.", "Band gap (rVV10): 0.90 eV, direct, at a point near k = (0, 0.01, 1.25). The conduction bands are as low at the zone-boundary point k = (0, 0, 1.5), to within 0.01 eV. Spin–orbit coupling, which is left out, may narrow or close this gap. In our tests on 266 insulators with bismuth, pooled over methods from PBE and r²SCAN to hybrids and G₀W₀, it took 0.45 eV off the gap in the median, and up to 1.7. Here k is in the reciprocal axes of the conventional cell."]}, "run_times": {"this_calculation": ["VASP, rVV10 single point, 21 runs (10 atoms): from 46 s (5×5×5 k-mesh, light settings) to 4.3 min (162 k-points, spin-polarised) on 16 vCPUs, summing to 42 min.", "VASP, rVV10 single point, 10 runs (20 atoms, spin-polarised, light settings): from 2.6 min to 8.3 min (both of those: 64 k-points) on 32 vCPUs, summing to 41 min.", "The learned potential PET-OMat, finite-difference Hessian to precondition DFT's relaxation, 4 runs (10 atoms): 9 to 10 s each on 4 vCPUs (AMD EPYC), summing to 37 s.", "VASP, rVV10 relaxation, 4 runs (10 atoms, spin-polarised): from 8.4 min (108 k-points, 6 steps) to 21 min (72 k-points, 10 steps) on 16 vCPUs, summing to 52 min.", "VASP, rVV10 single point with band energies (10 atoms, 196 k-points, bands at 217 k-points, spin-polarised): 8.3 min on 16 vCPUs (AMD EPYC).", "Together these used 49 vCPU-hours."]}}